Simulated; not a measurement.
{"material": "amorphous SiO₂/largely crystalline HfO₂ with an oxide layer of 50% Cs and 50% Sc", "family": "dipole layers between amorphous silica and largely crystalline hafnia", "design": {"dopant": "Cs", "codopant": "Sc", "share": 50}, "added_cations_1e14_per_cm2": {"Cs": 3.63, "Sc": 3.63}, "method": "Learned potentials made this structure. NEP89 quenched the two films, and PET-MAD relaxed them, and then, with every mass set to 25 u, melted the middle of the stack at 5000 K, held it at 3200 K for 4.5 ps, cooled it to 1400 K in 9 ps and then to 100 K, and relaxed it. r²SCAN at 500 eV (PAW, Γ point, dipole correction) then relaxed it for up to 12 steps, towards 0.12 eV/Å. Atoms tagged 0 stayed where the potentials put them, and those tagged 2 moved as one body. The undoped stacks' and crystalline oxides' values were calculated beforehand in the DFT code, with the same PAW files. A threshold shift is the vacuum step of a blank, which is the same stack with a layer of HfO₂, less this stack's.", "check_against_measurements": "This method missed its check: for six elements, differences between mean shifts were 0.32 V off, where 0.25 was allowed and predicting no change gives 0.44. That supports a large change's direction, and not its size. The other quantities are unchecked. No measured shift was compared for Cs. Measured with Sc alone, in other stacks: −0.05 V for a whole film of its oxide, with fixed charge taken out (Adachi et al., ECS Transactions 11(4), 157, 2007).", "limits": "There is no silicon channel, gate metal or fixed charge, and the layer was put at the interface by hand. The potentials have no explicit long-range electrostatics. PET-MAD's energies favour large dipoles more than r²SCAN's do, so it probably exaggerates differences between layers. The slab's free faces can set its gap. The melt's height is fixed by an assumed volume for each oxide, which the added thickness mostly repeats.", "note": "This is one small glass. Its step scatters from glass to glass by 0.6 to 1.2 V, depending on the layer, so only the mean of many is a prediction. A state's shares are as the DFT code divides it among the atoms, and another division would give other shares.", "zero_of_the_shifts": "The blank only adds HfO₂ to HfO₂, which should shift nothing, yet its vacuum step lies 0.26 ± 0.05 V from that of the stack with no layer, for an unknown cause. So the zero of these shifts is unsure by about that much, and those from the blank were mostly more negative than the measured ones.", "threshold_shift_of_all_cells_V": {"mean": -1.004, "standard_error": 0.094, "cells": 127, "mean_from_the_stack_with_no_layer": -0.738}, "r2SCAN": {"vacuum_step_hafnia_less_silica_eV": -0.658, "slab_gap_eV": 4.304, "highest_filled_state_shares": {"O": 0.93, "Si": 0.05, "Hf": 0.0, "Cs": 0.02, "Sc": 0.0}, "lowest_empty_state_shares": {"O": 0.56, "Si": 0.05, "Hf": 0.11, "Cs": 0.15, "Sc": 0.14}, "threshold_shift_V": -0.258, "largest_force_left_eV_per_angstrom": 0.08, "dopants": {"Cs": {"effective_coordination_number": 5.69, "oxygen_bond_angstrom": 3.13, "share_of_its_oxygens_on_Si": 0.74, "share_of_its_oxygens_on_Hf": 0.43}, "Sc": {"effective_coordination_number": 4.58, "oxygen_bond_angstrom": 2.039, "share_of_its_oxygens_on_Si": 0.32, "share_of_its_oxygens_on_Hf": 0.84}}, "Si_O_Si_bridges": 43, "oxygens_on_one_Si": 10, "O_O_bonds": 0}, "structure_from_the_learned_potentials": {"cell_angstrom": [10.5, 10.5, 30.0], "elements": "O O O O O O O O O O Si O O Si O Si O Si Si Si O O Si O Si Si O O O O O O O O O Si Si Si Si O O O O Si Si Si Si O O O O O O Si O Si Si Si O Si Si O O O Si O O O O O O O O O Hf O O Hf O O O O Hf Hf O Hf Hf O O O O O O O Hf Hf Hf O O O Hf O O O O Hf O O O O O Hf Hf O O O O Hf O O O Hf Hf O O Hf Hf O O O Hf O Hf O O Hf Hf O Hf O Hf O O O O Cs Sc Cs O Sc O O Cs O Sc O O O Cs Sc", "tags": "1111110101100110011011001100011111101000000011001010110101000101010000002122121222221111211211111221122111122212122222112121221122222111112122111111111111111111", "positions_angstrom": [[2.728, 6.263, 17.325], [6.325, 6.266, 12.402], [9.468, 10.075, 11.006], [1.34, 0.5, 10.092], [9.955, 5.025, 11.273], [3.728, 6.824, 13.0], [4.453, 9.65, 6.9], [1.293, 4.215, 16.46], [8.537, 1.467, 6.452], [7.796, 8.484, 12.52], [4.718, 5.887, 12.187], [7.376, 3.233, 5.139], [0.946, 4.693, 7.14], [3.996, 2.819, 12.343], [5.766, 0.133, 10.72], [6.876, 3.673, 9.062], [5.668, 2.308, 6.664], [5.868, 0.408, 12.307], [1.736, 2.068, 10.394], [7.638, 4.477, 6.18], [7.59, 4.58, 10.158], [6.971, 2.114, 9.56], [7.037, 1.801, 5.924], [3.736, 7.984, 8.959], [1.357, 2.021, 13.237], [10.406, 10.294, 9.678], [4.227, 7.091, 6.552], [0.634, 2.072, 6.732], [2.06, 8.692, 7.034], [9.744, 9.777, 13.646], [4.556, 4.318, 12.552], [4.314, 5.982, 10.617], [7.505, 0.476, 12.661], [0.844, 2.418, 11.738], [1.651, 8.559, 14.365], [10.15, 5.696, 7.164], [0.758, 9.89, 14.33], [1.544, 3.213, 7.47], [5.978, 0.838, 9.311], [6.539, 0.26, 5.547], [0.088, 8.867, 8.866], [5.784, 6.479, 8.529], [7.687, 3.846, 7.678], [4.573, 2.698, 7.79], [7.092, 7.425, 11.514], [4.904, 7.149, 9.683], [0.469, 8.68, 7.284], [9.09, 5.178, 6.039], [8.287, 6.976, 10.565], [5.279, 3.87, 8.704], [4.975, 9.884, 13.106], [10.352, 9.984, 6.508], [3.258, 2.387, 10.954], [8.68, 9.848, 12.415], [9.738, 0.863, 8.639], [1.253, 5.499, 17.407], [5.798, 6.813, 6.922], [8.981, 5.544, 10.177], [4.536, 1.378, 8.745], [9.944, 0.983, 7.038], [3.575, 8.362, 7.37], [5.887, 8.045, 10.615], [6.461, 5.6, 6.093], [2.848, 2.675, 13.495], [6.073, 9.755, 6.763], [5.329, 1.934, 12.596], [9.519, 5.755, 8.657], [6.605, 8.215, 6.611], [3.15, 3.108, 7.129], [6.627, 10.364, 8.179], [1.504, 2.949, 9.057], [10.481, 7.232, 6.767], [4.661, 1.376, 23.044], [6.404, 10.468, 21.262], [1.159, 8.097, 24.434], [1.156, 9.351, 22.85], [2.876, 8.0, 21.068], [6.408, 5.513, 23.333], [1.172, 5.114, 19.054], [1.161, 6.626, 23.046], [6.407, 4.138, 24.804], [8.155, 9.353, 22.851], [9.908, 5.514, 23.334], [4.66, 2.846, 24.435], [9.958, 5.317, 21.134], [1.105, 3.943, 20.799], [4.295, 7.544, 17.097], [2.651, 2.718, 20.383], [8.158, 6.628, 23.043], [10.005, 2.78, 20.705], [4.811, 2.444, 19.127], [1.162, 4.1, 22.854], [6.408, 5.217, 21.15], [8.212, 7.759, 19.043], [6.431, 6.494, 19.385], [1.155, 9.196, 20.743], [3.127, 1.131, 19.181], [2.91, 1.698, 24.861], [2.908, 4.139, 24.812], [3.13, 9.191, 17.236], [8.117, 3.874, 20.696], [9.904, 1.699, 24.861], [2.91, 6.949, 24.861], [8.165, 5.264, 19.228], [10.161, 2.035, 17.692], [9.817, 6.598, 19.41], [7.935, 2.495, 19.215], [6.408, 9.389, 24.809], [8.159, 1.381, 23.035], [4.659, 6.628, 23.042], [2.918, 0.037, 21.101], [9.906, 0.263, 23.334], [4.639, 3.854, 20.695], [6.407, 6.947, 24.86], [9.908, 6.949, 24.86], [4.665, 9.352, 22.849], [4.656, 4.101, 22.852], [2.908, 0.263, 23.334], [6.408, 7.978, 20.837], [1.188, 10.497, 19.061], [1.158, 1.376, 23.05], [4.627, 9.088, 20.752], [4.66, 8.097, 24.433], [4.832, 8.019, 15.305], [2.909, 9.39, 24.802], [8.158, 2.847, 24.43], [6.413, 1.269, 19.714], [6.355, 2.715, 21.139], [8.159, 4.105, 22.848], [6.413, 1.696, 24.858], [8.158, 8.098, 24.435], [9.907, 4.141, 24.805], [6.411, 0.261, 23.333], [2.865, 5.169, 21.233], [1.173, 7.843, 19.127], [0.978, 2.187, 16.393], [8.168, 9.102, 20.693], [4.793, 10.443, 19.219], [1.158, 2.849, 24.438], [4.641, 5.233, 19.296], [2.909, 5.511, 23.338], [9.904, 9.39, 24.806], [9.913, 10.496, 21.157], [8.018, 10.459, 19.205], [9.914, 7.986, 20.913], [0.986, 5.703, 13.514], [1.313, 9.178, 17.492], [4.85, 3.786, 16.52], [2.644, 1.725, 17.333], [2.928, 6.528, 19.71], [0.609, 10.464, 15.858], [10.479, 6.497, 17.281], [8.15, 3.445, 12.897], [6.055, 6.621, 17.402], [9.615, 1.255, 19.408], [1.593, 0.414, 13.359], [4.532, 7.751, 19.16], [0.379, 2.499, 14.396], [7.944, 8.133, 15.876], [3.706, 8.585, 13.89]]}, "structure_after_r2SCAN": {"cell_angstrom": [10.5, 10.5, 30.0], "elements": "O O O O O O O O O O Si O O Si O Si O Si Si Si O O Si O Si Si O O O O O O O O O Si Si Si Si O O O O Si Si Si Si O O O O O O Si O Si Si Si O Si Si O O O Si O O O O O O O O O Hf O O Hf O O O O Hf Hf O Hf Hf O O O O O O O Hf Hf Hf O O O Hf O O O O Hf O O O O O Hf Hf O O O O Hf O O O Hf Hf O O Hf Hf O O O Hf O Hf O O Hf Hf O Hf O Hf O O O O Cs Sc Cs O Sc O O Cs O Sc O O O Cs Sc", "tags": "1111110101100110011011001100011111101000000011001010110101000101010000002122121222221111211211111221122111122212122222112121221122222111112122111111111111111111", "positions_angstrom": [[2.084, 6.446, 17.358], [6.331, 6.236, 12.363], [9.42, 10.066, 10.976], [1.315, 0.492, 10.109], [9.897, 5.109, 11.308], [3.791, 6.673, 13.168], [4.453, 9.65, 6.9], [0.634, 4.324, 16.618], [8.537, 1.467, 6.452], [7.793, 8.443, 12.498], [4.727, 5.827, 12.202], [7.376, 3.233, 5.139], [0.946, 4.693, 7.14], [3.97, 2.769, 12.348], [5.746, 0.125, 10.708], [6.876, 3.673, 9.062], [5.668, 2.308, 6.664], [5.827, 0.327, 12.308], [1.713, 2.062, 10.403], [7.638, 4.477, 6.18], [7.585, 4.582, 10.151], [6.969, 2.114, 9.557], [7.037, 1.801, 5.924], [3.736, 7.984, 8.959], [1.299, 2.101, 13.25], [10.387, 10.289, 9.68], [4.227, 7.091, 6.552], [0.634, 2.072, 6.732], [2.06, 8.692, 7.034], [9.687, 9.786, 13.607], [4.648, 4.227, 12.442], [4.26, 6.021, 10.653], [7.457, 0.438, 12.646], [0.814, 2.459, 11.724], [1.562, 8.613, 14.294], [10.15, 5.696, 7.164], [0.667, 9.94, 14.323], [1.544, 3.213, 7.47], [5.978, 0.838, 9.311], [6.539, 0.26, 5.547], [0.088, 8.867, 8.866], [5.784, 6.479, 8.529], [7.687, 3.846, 7.678], [4.573, 2.698, 7.79], [7.066, 7.418, 11.483], [4.889, 7.141, 9.688], [0.469, 8.68, 7.284], [9.09, 5.178, 6.039], [8.22, 7.005, 10.469], [5.279, 3.87, 8.704], [5.007, 9.711, 13.06], [10.352, 9.984, 6.508], [3.242, 2.321, 10.96], [8.638, 9.827, 12.387], [9.738, 0.863, 8.639], [0.63, 5.65, 17.521], [5.798, 6.813, 6.922], [8.948, 5.577, 10.169], [4.536, 1.378, 8.745], [9.944, 0.983, 7.038], [3.575, 8.362, 7.37], [5.85, 8.052, 10.617], [6.461, 5.6, 6.093], [2.788, 2.77, 13.48], [6.073, 9.755, 6.763], [5.224, 1.804, 12.685], [9.519, 5.755, 8.657], [6.605, 8.215, 6.611], [3.15, 3.108, 7.129], [6.627, 10.364, 8.179], [1.504, 2.949, 9.057], [10.481, 7.232, 6.767], [4.04, 1.547, 23.158], [5.801, 10.644, 21.376], [0.538, 8.268, 24.548], [0.535, 9.522, 22.964], [2.253, 8.182, 21.169], [5.787, 5.683, 23.447], [0.61, 5.296, 19.168], [0.54, 6.796, 23.16], [5.786, 4.309, 24.918], [7.534, 9.524, 22.965], [9.287, 5.685, 23.447], [4.04, 3.016, 24.549], [9.344, 5.477, 21.241], [0.508, 4.13, 20.92], [3.688, 7.735, 17.218], [2.056, 2.902, 20.534], [7.537, 6.799, 23.157], [9.437, 2.958, 20.688], [4.198, 2.622, 19.256], [0.541, 4.271, 22.968], [5.788, 5.388, 21.25], [7.593, 7.93, 19.164], [5.81, 6.666, 19.509], [0.517, 9.378, 20.862], [2.527, 1.308, 19.35], [2.289, 1.869, 24.975], [2.287, 4.31, 24.926], [2.558, 9.373, 17.48], [7.526, 4.039, 20.792], [9.283, 1.87, 24.975], [2.289, 7.12, 24.975], [7.553, 5.432, 19.341], [9.477, 1.883, 17.541], [9.193, 6.773, 19.521], [7.337, 2.673, 19.292], [5.787, 9.56, 24.923], [7.538, 1.552, 23.149], [4.038, 6.799, 23.156], [2.308, 0.213, 21.224], [9.285, 0.434, 23.448], [4.028, 4.033, 20.812], [5.786, 7.118, 24.974], [9.287, 7.12, 24.973], [4.044, 9.523, 22.962], [4.035, 4.271, 22.966], [2.287, 0.434, 23.447], [5.79, 8.151, 20.962], [0.58, 10.713, 19.213], [0.537, 1.547, 23.164], [4.021, 9.26, 20.869], [4.039, 8.268, 24.547], [4.383, 8.349, 15.516], [2.288, 9.561, 24.916], [7.538, 3.018, 24.544], [5.81, 1.451, 19.835], [5.769, 2.893, 21.248], [7.538, 4.276, 22.962], [5.792, 1.867, 24.972], [7.537, 8.268, 24.548], [9.286, 4.312, 24.919], [5.79, 0.431, 23.447], [2.252, 5.364, 21.349], [0.535, 8.044, 19.224], [0.438, 2.283, 16.436], [7.552, 9.28, 20.812], [4.192, 10.622, 19.355], [0.538, 3.02, 24.552], [4.005, 5.4, 19.408], [2.288, 5.682, 23.452], [9.282, 9.561, 24.92], [9.278, 10.674, 21.251], [7.395, 10.624, 19.307], [9.299, 8.152, 21.036], [0.876, 5.757, 13.56], [0.742, 9.421, 17.644], [4.218, 3.954, 16.666], [2.016, 1.894, 17.495], [2.301, 6.716, 19.821], [0.373, 10.528, 15.818], [9.825, 6.602, 17.412], [8.113, 3.413, 12.888], [5.429, 6.764, 17.517], [9.003, 1.41, 19.422], [1.52, 0.502, 13.404], [3.934, 7.913, 19.274], [0.281, 2.617, 14.361], [7.369, 8.319, 16.0], [3.59, 8.556, 13.834]]}, "run_times": ["melt and quench of 2 cells with the learned potential PET-MAD, 64 runs (160 atoms): 2,066 to 4,854 s each on 4 vCPUs (AMD EPYC, Intel Xeon).", "r²SCAN relaxation, 127 runs (160 atoms): 124 to 1,353 s each on 16 vCPUs (AMD EPYC, Intel Xeon).", "HSE06 single point, 4 runs (160 atoms): 469 to 1,361 s each on 16 vCPUs (AMD EPYC, Intel Xeon)."]}